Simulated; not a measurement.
{"step": "cyclo[C(O)CCHCHCHCCHCH]* → CHCHCCHCHCHCCO*", "face": "Rh(100)", "about": "Part of a network of reactions for the thermal atomic layer deposition of Rh on itself. The slab was cut from the crystal at rev-vdW-DF2's lattice (a = 3.811 Å), and is 7.6 Å thick, with its lowest 60% of atoms held. In rev-vdW-DF2 its surface energy is 14% above that of the lowest face that was tried, (111). In rev-vdW-DF2's tests of this slab with Cl, CO and an adatom, a finer k-mesh than the energies' moved an energy of adsorption by up to 0.01 eV (0.6%), a wider cell (where the site was the same) by 0.007 eV (0.4%), and more held layers by 0.02 eV (1.1%), where the percentages are of those energies' mean size.", "method": "Plane-wave PAW DFT in our DFT code. rev-vdW-DF2 made the structures and vibrations, from starts that learned potentials proposed, and r²SCAN+rVV10, optB88-vdW and RPBE are single points on those structures. optB88-vdW is close kin to rev-vdW-DF2, so their agreement shows little, and RPBE has no dispersion, so it binds large fragments too weakly. A star marks what is adsorbed. Each fragment is alone in its cell on a clean face, where a film that grows is crowded and rough. Energies are electronic, with no zero-point energy unless they say so. The slab is Rh80, with its lowest 48 atoms held, in a cell of 1.16 nm² by 25 Å, with a dipole correction. Its k-mesh is 2×2 shifted for structures and 3×3 for energies, which are extrapolated from a Gaussian smearing of 0.2 eV. Each energy had a search for lower electronic states. rev-vdW-DF2's also tested for a magnet, and the other methods have spin only where it found one. Wavenumbers are with the slab held still, so by the reduced mass the stretch of a bond to one of its atoms is too low, by up to about half where that atom is much the lighter. Reactants and products are each at their lowest found, and apart, from runs that aren't among those timed here. Atoms count as bonded within 1.22 times the sum of their covalent radii plus 0.1 Å, and hollows of different stacking aren't told apart.", "search": "The learned potential PET-MAD began 18 scans and 40 guesses with the bonds half made, and refined the lowest, which it also tried at 24 other places. Another learned potential climbed from 32 copies of the lowest tops. DFT tried 1 of the lowest paths, and a lower one may exist. Moves between sites and conformers are taken to be faster than the step. One calculator jumped between all these structures, which is the likely cause of any warning on its trajectory's energy.", "known_errors": ["Against 15 barriers of small molecules on Ru, Rh, Ir and NiAl, derived from measurements (three are those of functionals that match molecular beams, one of them RPBE), the mean absolute error was 0.41 eV (46% of the mean size) in rev-vdW-DF2, 0.50 (55%) in r²SCAN+rVV10, 0.35 (39%) in optB88-vdW and 0.16 (18%) in RPBE. On average rev-vdW-DF2 put the 7 from the gas 0.56 eV (77%) too low, the 5 splittings on the surface 0.29 eV (31%) too low and the 3 recombinations 0.28 eV (22%) too high. In rev-vdW-DF2, 29 differences between them of over 0.2 eV (0.87 on average) were 58% off, and 86% had the right sign. So rev-vdW-DF2 missed our pass mark (0.2 eV and 25%, with differences under 50% off and 85% right in sign). RPBE met it. Trends between faces are barely tested. No measured case had a halogen, a precursor or a large ligand, or was on Mo or a silicide.", "A random 162 steps were searched again on PET-MAD alone, about three times as hard and from another seed. In rev-vdW-DF2 its top was over 0.1 eV lower (about 14% of a typical barrier) in 24, and that much higher in 11. Only 10 of the lower ones were converged saddles that lead to the products, and those were at most 0.5 eV lower.", "As a test of the program alone, VASP made r²SCAN+rVV10 single points on the same structures for 1099 steps of smaller fragments without spin. Its barriers differed from our DFT code's by a mean 0.004 eV (0.6% of their mean size), and by at most 0.03."], "outcome": "The top is a saddle that was converged on DFT's forces, with a negative curvature along its mode. DFT relaxations from its two sides gave the structures before and after it. Those could stop at 0.05 eV/Å, so either may be a shelf and no true minimum.", "top_above_the_reactants_eV": {"rev-vdW-DF2": 0.8, "r²SCAN+rVV10": 0.91, "optB88-vdW": 0.86, "RPBE": 0.67, "range": "0.24 eV, 30% of their mean size (0.11 eV without RPBE)"}, "reaction_energy_eV": {"rev-vdW-DF2": -1.16, "r²SCAN+rVV10": -1.22, "optB88-vdW": -1.12, "RPBE": -1.28, "range": "0.16 eV, 13% of their mean size (0.10 eV without RPBE)", "signs": "agree"}, "rates": {"about": "By transition-state theory, at kT/h over the highest in free energy of the top and the two sides, with no tunnelling, diffusion or count of equivalent paths. Where two fragments meet, a constant is per site, and is to be multiplied by both coverages. The adsorbate's atoms vibrate harmonically on a rigid slab, with imaginary modes and those under 50 cm⁻¹ raised to that, which understates the entropy of what is loosely bound.", "°C": [200, 300, 400], "forward": {"rev-vdW-DF2_zero_point_change_to_the_top_eV": -0.07, "rev-vdW-DF2_prefactor_over_the_top_at_300_°C_per_s": "1.5e+13", "log10_rate_constant_per_s": {"rev-vdW-DF2": [5.3, 6.7, 7.7], "r²SCAN+rVV10": [4.1, 5.8, 6.9], "optB88-vdW": [4.6, 6.2, 7.3], "RPBE": [6.6, 7.8, 8.7], "range": [2.5, 2.0, 1.8], "range_without_RPBE": [1.2, 0.9, 0.8]}}, "backward": {"rev-vdW-DF2_zero_point_change_to_the_top_eV": -0.03, "rev-vdW-DF2_prefactor_over_the_top_at_300_°C_per_s": "4.4e+12", "log10_rate_constant_per_s": {"rev-vdW-DF2": [-7.9, -4.3, -1.8], "r²SCAN+rVV10": [-9.7, -5.8, -3.0], "optB88-vdW": [-8.2, -4.5, -2.0], "RPBE": [-7.9, -4.3, -1.7], "range": [1.8, 1.5, 1.3], "range_without_RPBE": [1.8, 1.5, 1.2]}}}, "in_rev-vdW-DF2": {"apart": {"cyclo[C(O)CCHCHCHCCHCH]*": "O to 2 Rh; C to 1 Rh (×2); C to 2 Rh (×3)", "CHCHCCHCHCHCCO*": "C to 2 Rh (×4); C to 1 Rh (×4)"}, "along_the_path": {"before": {"eV_against_the_top_on_the_structures_mesh": -0.63, "parting_C2–C13_Å": 1.48, "bonded": "O to 1 Rh; C to 1 Rh (×6); C to 2 Rh (×2)"}, "top": {"eV_against_the_top_on_the_structures_mesh": 0.0, "parting_C2–C13_Å": 1.8, "bonded": "C to 1 Rh (×5); C to 2 Rh (×3)"}, "after": {"eV_against_the_top_on_the_structures_mesh": -1.19, "parting_C2–C13_Å": 3.05, "bonded": "C to 2 Rh (×4); C to 1 Rh (×4)"}}, "at_the_top": {"bonds_to_the_slab_Å": {"C2–Rh(s)": [2.21], "C3–Rh(s)": [2.01, 2.05], "C4–Rh(s)": [2.25], "C6–Rh(s)": [2.21], "C8–Rh(s)": [2.17], "C10–Rh(s)": [2.01, 2.03], "C11–Rh(s)": [2.3], "C13–Rh(s)": [2.13, 2.4]}, "own_bonds_Å": {"O1–C2": 1.22, "C2–C3": 1.49, "C3–C4": 1.44, "C4–C6": 1.48, "C6–C8": 1.46, "C8–C10": 1.47, "C10–C11": 1.44, "C2–C13": 1.8, "C11–C13": 1.46}, "bader_charge_e": -0.71, "bader_charges_e": {"O1": -1.06, "C2": 0.89, "C3": -0.2, "C4": -0.06, "C6": -0.08, "C8": -0.07, "C10": -0.19, "C11": -0.05, "C13": -0.2}, "work_function_eV": {"clean": 5.37, "with_it": 4.9}, "d_band_centre_of_the_bonded_atoms_when_clean_eV": -1.69, "largest_move_of_a_slab_atom_Å": 0.21, "wavenumbers_cm-1": "454i 97 132 174 191 278 293 327 332 375 387 427 459 489 529 569 611 637 711 746 757 796 852 885 903 921 972 1039 1085 1147 1166 1189 1253 1293 1332 1355 1573 2996 2997 3002 3014 3049", "structure_Å": "O1 0.00 0.00 2.90; C2 -0.52 -0.67 2.02; C3 -0.08 -1.99 1.49; C4 0.40 -3.22 2.07; H5 1.16 -3.19 2.86; C6 -0.51 -4.38 2.11; H7 -0.19 -5.22 2.73; C8 -1.95 -4.21 1.95; H9 -2.61 -4.85 2.55; C10 -2.43 -2.91 1.46; C11 -2.94 -1.70 2.04; H12 -3.62 -1.75 2.90; C13 -2.28 -0.42 1.79; H14 -2.54 0.37 2.50; Rh(s) -1.16 0.21 0.10; Rh(s) -1.22 -2.49 -0.09; Rh(s) 1.44 -2.50 0.20; Rh(s) -1.19 -5.18 0.17; Rh(s) -3.92 -2.55 0.14; Rh(s) -3.86 0.18 0.08"}}, "run_times": ["a search for a fragment's poses with the learned potential PET-MAD (94 atoms): 592 s on 16 vCPUs (Intel Xeon).", "a search for a step's saddles with the learned potential PET-MAD (94 atoms): 1,652 s on 16 vCPUs (AMD EPYC).", "rev-vdW-DF2 search for a saddle and its ends in our DFT code, with the learned potential PET-MAD choosing the steps (94 atoms): 743 s on 16 vCPUs (AMD EPYC).", "rev-vdW-DF2 relaxation of a slab in our DFT code (80 atoms): 67 s on 16 vCPUs (Intel Xeon).", "rev-vdW-DF2 single point on a slab in our DFT code, with a search for lower electronic states, 3 runs (80 to 94 atoms): 36 to 509 s each on 16 vCPUs (AMD EPYC).", "r²SCAN+rVV10 single point on a slab in our DFT code, with a search for lower electronic states, 2 runs (80 to 94 atoms): 157 to 404 s each on 16 vCPUs (AMD EPYC, Intel Xeon).", "optB88-vdW single point on a slab in our DFT code, with a search for lower electronic states, 2 runs (80 to 94 atoms): 129 to 157 s each on 16 vCPUs (Intel Xeon).", "RPBE single point on a slab in our DFT code, with a search for lower electronic states, 2 runs (80 to 94 atoms): 76 to 153 s each on 16 vCPUs (Intel Xeon).", "searches for saddles and their ends with a learned potential, and not DFT (94 atoms): 15 s on one shared H100.", "rev-vdW-DF2 force constants of an adsorbate by finite differences in our DFT code, 3 runs (94 atoms): 793 to 910 s each on 16 vCPUs (AMD EPYC, Intel Xeon)."]}